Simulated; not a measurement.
{"formula": "Ca2Ru2Zn15", "space_group": "R-3m", "property": "orbital make-up of the electronic states", "method": {"name": "r²SCAN, with Löwdin's projections of the states", "program": "our DFT code", "known_error": "In our tests on 61 crystals, our DFT code and VASP agreed within 0.05 eV on a centre and 1 point on a share nine times in ten, but another choice of orbitals often changes a share by 10 to 60% of itself, and typically moves a centre by 0.1 eV, or by 0.3 for an early metal's d and 0.7 for a metal's p."}, "notes": ["Our DFT code projects the states on free atoms' orbitals, made orthogonal by Löwdin's method, and our own script averages over energy, so counts and shares are approximate.", "A shell's centre is the mean energy of the middle 80% of its filled states, over all its element's atoms, and its marks are the means around their 10% and 90% points. Its count includes its share of the bonds, so a formally empty shell has one too.", "In our tests against measurement (in arXiv:1505.05245 and arXiv:2007.11150), r²SCAN put the d states of Zn and Cd 1.6 to 3.2 eV too high.", "Energies are from the Fermi level, and states are counted down to −12 eV, or −17 for Zn 3d. A shell may have gaps between its marks, so its centre is a mean and needn't be a level. Weight in a distant band can pull a mark far out, and the centre too.", "Densities of states are of both spins, and are converged to about 5%, except beside narrow peaks and in dips. Those at the Fermi level are averaged over about 0.1 eV, so beside a steep edge they take in its tail.", "The empty d shell of Ca is projected on for the shares, and not for the counts.", "The d shell of Ca is wide enough to take in part of the neighbours' states, so its weight at the Fermi level can be too high.", "The remaining notes are on the crystal's structure and ground state.", "r²SCAN can give a metal moments that are too large, or that the real one lacks, and can choose the wrong order."], "caution": "Some of these results are doubtful; see the notes after them.", "values": {"filled_shells": {"Ru 4d": {"electrons_per_atom": 7.9, "centre_eV": -2.22, "lower_mark_eV": -4.8, "upper_mark_eV": -0.5}, "Zn 3d": {"electrons_per_atom": 10.0, "centre_eV": -7.65, "lower_mark_eV": -8.4, "upper_mark_eV": -7.1}}, "states_at_the_fermi_level_per_eV_per_atom": 0.37, "mean_states_per_eV_per_atom_in_ranges_from_the_fermi_level": {"−1.5 to 0 eV": 0.44, "−0.3 to 0 eV": 0.44, "0 to 0.3 eV": 0.37, "0 to 1.5 eV": 0.34}, "shares_at_the_fermi_level_percent": {"Ru 4d": 34, "Ca 3d": 14, "Zn 3d": 2, "the rest": 50}, "states_at_the_fermi_level_per_eV_per_atom_of_its_element": {"Ca 3d": 0.48, "Ru 4d": 1.21, "Zn 3d": 0.01}}, "structure": {"cell": {"a": 8.954, "c": 12.797}, "sites": [["Ca", "6c", 0, 0, 0.3404], ["Ru", "6c", 0, 0, 0.0964], ["Zn", "9d", 0.5, 0, 0.5], ["Zn", "18f", 0.2878, 0, 0], ["Zn", "18h", 0.1644, 0.8356, 0.1807]], "relaxed_in": "r²SCAN", "starting_structure": "a calculated one from the Alexandria database"}, "ground_state": {"method": "r²SCAN", "program": "our DFT code", "energy_above_hull_meV_per_atom": 46, "magnetic_order": "antiferromagnetic", "kind_of_order_is_decided_in_this_method": false}, "notes_on_the_results": {"notes": ["Within 1.5 eV of the Fermi level the density of states, per eV and atom and averaged over about 0.1 eV, is highest (0.53) at the lower end of that range. Within 1.5 eV of the Fermi level it is lowest (0.27) at +1.35 eV.", "The rest of the states lies in shells that aren't named, such as most elements' outer s, or in no orbital, as between the atoms. At the Fermi level it is so large that the named shells are a poor description. Most metals' empty p shells aren't projected on, so their neighbours' counts and shares take in part of that weight.", "The remaining notes are on the crystal's structure and ground state.", "The magnetic order is undecided, since the lowest states are too close to rank with confidence.", "The ground state leaves out spin–orbit coupling, which is strong on Ru, and can change or remove the moments, and with them the order and any gap."]}, "run_times": {"this_property": ["Our DFT code, r²SCAN single point with density of states, 2 runs (38 atoms, 108 k-points, 500-point k-mesh for the density of states, spin-polarised): 3.4 to 4.1 min each on 16 vCPUs (AMD EPYC).", "Of these, the runs added for the analysis of the shells (methods run: r²SCAN) used 66 vCPU-minutes.", "Of these, the runs added for the analysis of the Fermi level (methods run: r²SCAN) used 54 vCPU-minutes.", "A calculation may also rest on runs that weren't added for it."]}}